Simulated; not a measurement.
{"formula": "K2CdPH", "space_group": "P2_1/m", "property": "Bader charges", "method": {"name": "r²SCAN, with Bader's analysis of the density", "program": "our DFT code", "known_error": "In our tests on over 100 crystals, our DFT code's and VASP's mean charges of an element differed by 0.01 e in the median, and by about 0.3 e at most, in perchlorates, where our DFT code's match a calculation with all the electrons."}, "notes": ["A Bader charge is not an oxidation state: in a salt it's usually smaller, and in an alloy it also counts how the atoms share the space.", "Our own script averages the atoms' charges, and gives any maximum of the density on a bond between two like atoms of a non-metal or metalloid to those atoms.", "The remaining notes are on the crystal's structure and ground state.", "The gap in r²SCAN is typically 20 to 30% too narrow, by our tests."], "values": {"mean_charges_e": {"K": 0.77, "Cd": 0.47, "P": -1.4, "H": -0.61}, "mean_basin_volumes_Å3": {"K": 22.8, "Cd": 21.6, "P": 37.1, "H": 16.7}}, "structure": {"cell": {"a": 7.228, "b": 4.438, "c": 7.92, "beta": 107.62}, "sites": [["K", "2e", 0.1075, 0.25, 0.368], ["K", "2e", 0.2686, 0.25, 0.9543], ["Cd", "2e", 0.5612, 0.25, 0.6622], ["P", "2e", 0.6353, 0.25, 0.3341], ["H", "2e", 0.8217, 0.25, 0.8355]], "relaxed_in": "r²SCAN", "starting_structure": "a calculated one from the Alexandria database"}, "ground_state": {"method": "r²SCAN", "program": "our DFT code", "energy_above_hull_meV_per_atom": 2, "magnetic_order": "none"}, "run_times": {"this_property": ["Our DFT code, r²SCAN single point with Bader charges (10 atoms, 168 k-points): 24 s on 4 vCPUs (Intel Xeon)."]}}